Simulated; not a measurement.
{"formula": "Rb2K4AuO", "space_group": "P1", "property": "Bader charges", "method": {"name": "r²SCAN, with Bader's analysis of the density", "program": "our DFT code", "known_error": "In our tests on over 100 crystals, our DFT code's and VASP's mean charges of an element differed by 0.01 e in the median, and by about 0.3 e at most, in perchlorates, where our DFT code's match a calculation with all the electrons."}, "notes": ["Sites are numbered by element in the order of the structure's list, and are given only where an element's atoms differ by 0.05 e or more.", "A Bader charge is not an oxidation state: in a salt it's usually smaller, and in an alloy it also counts how the atoms share the space.", "Our own script averages the atoms' charges, and gives any maximum of the density on a bond between two like atoms of a non-metal or metalloid to those atoms.", "Electrons between the atoms, as in an electride, count as an atom's unless the density has a maximum there.", "The values leave out spin–orbit coupling."], "values": {"mean_charges_e": {"Rb": 0.56, "K": 0.42, "Au": -1.26, "O": -1.53}, "charges_of_unlike_sites_e": {"K1": 0.64, "K2": 0.67, "K3": 0.37, "K4": -0.01}, "mean_basin_volumes_Å3": {"Rb": 46.0, "K": 49.1, "Au": 69.9, "O": 22.9}}, "structure": {"cell": {"a": 7.794, "b": 7.95, "c": 8.254, "alpha": 58.7, "beta": 62.47, "gamma": 83.94}, "sites": [["Rb", "1a", 0, 0, 0], ["Rb", "1a", 0.1376, 0.57, 0.5468], ["K", "1a", -0.0078, 0.4008, 0.1134], ["K", "1a", 0.5132, 0.1013, 0.3415], ["K", "1a", 0.6473, 0.6368, 0.8894], ["K", "1a", 0.6644, 0.2404, 0.7759], ["Au", "1a", 0.0182, 0.025, 0.5458], ["O", "1a", 0.8142, 0.3228, 0.9556]], "relaxed_in": "r²SCAN", "starting_structure": "a calculated one from the Alexandria database"}, "ground_state": {"method": "r²SCAN", "program": "our DFT code", "energy_above_hull_meV_per_atom": 31, "magnetic_order": "none"}, "run_times": {"this_property": ["Our DFT code, r²SCAN single point with Bader charges (8 atoms, 288 k-points): 42 s on 16 vCPUs (Intel Xeon)."]}}